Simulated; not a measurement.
{"formula": "BaBi2", "space_group": "P2_1/m", "property": "surface energy and work function", "of": {"face": "(1 0 0)", "termination": "Ba, with Bi at 1.21 Å beneath it as cut"}, "method": {"name": "r²SCAN+rVV10 on a slab", "program": "dft", "known_error": "In our r²SCAN tests, work functions were 0.2 eV too low on average and up to 0.7 (37 faces of 16 crystals), and five elements' mean surface energies within 21% of measurement; compounds' are untested."}, "notes": ["The surface stress is rough: in our test on one face of a metal, it went from 0.8 to 1.9 N/m with the mesh and the thickness.", "The cut breaks 18.3 Ba–Bi (3.61 to 3.97 Å) and 4.6 Ba–Ba (4.47 Å) bonds per nm², for the two new faces together.", "The slab is bare and stoichiometric. A learned potential (PET-OMat) chose its cut and starting positions, from which r²SCAN+rVV10 relaxed it. A reconstruction may have been missed, and no other thickness was tried.", "The values leave out spin–orbit coupling."], "caution": "The crystal's structure or ground state is in some doubt; see the notes after the results.", "values": {"surface_energy_J_per_m2": 0.6, "work_function_eV": 2.11, "tensile_surface_stress_averaged_over_directions_N_per_m": 0.3, "outer_atoms_move_out_from_slab_middle_A": {"Ba": -0.32}}, "structure": {"cell": {"a": 5.268, "b": 4.604, "c": 9.479, "beta": 102.7}, "sites": [["Ba", "2e", 0.0828, 0.25, 0.207], ["Bi", "2e", 0.4546, 0.25, 0.8871], ["Bi", "2e", 0.6814, 0.25, 0.4776]], "relaxed_in": "r²SCAN+rVV10", "starting_structure": "a calculated one, made by putting other elements into a structure from the Materials Project or the Crystallography Open Database and relaxing it with the learned potential PET-OMat", "slab": {"atoms": 18, "thickness_A": 15.4, "surface_cell": {"a": 4.6, "b": 9.48, "gamma": 90.0}}}, "ground_state": {"method": "r²SCAN+rVV10", "program": "dft", "energy_above_hull_meV_per_atom": 0, "magnetic_order": "none"}, "notes_on_the_results": {"notes": ["The remaining notes are on the crystal's structure and ground state.", "Learned potentials relaxed some other structures of this formula and put them higher, and DFT didn't calculate them, so one may still be lower.", "Spin–orbit coupling takes the ground state's density of states at the Fermi level from 0.12 to 0.20 per eV per atom."]}, "run_times": {"this_property": ["The learned potential PET-OMat, first guess at the structure, which DFT may not use (6 atoms): 9 s on 4 vCPUs (AMD EPYC).", "The learned potential PET-OMat, screening and relaxations of candidate slabs, 3 runs (at most 112 atoms): from 42 s (1 face) to 2.4 min (14 faces) on 16 vCPUs (AMD EPYC), summing to 3.8 min.", "r²SCAN+rVV10 relaxation in a fixed cell, 5 runs (cell with vacuum): from 24 s (18 atoms, 32 k-points, 5 steps) to 65 s (12 atoms, 56 k-points, 6 steps) on 16 vCPUs, summing to 3.9 min.", "r²SCAN+rVV10 single point, 9 runs: from 16 s (12 atoms, 8×8×8 k-mesh) to 54 s (18 atoms, 72 k-points, cell with vacuum) on 16 vCPUs, summing to 4.5 min.", "Together these used 3.2 vCPU-hours.", "These runs were for 5 cuts of its faces together."]}}